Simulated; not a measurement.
{"formula": "AgCu8Se6", "space_group": "R-3", "property": "orbital make-up of the electronic states", "method": {"name": "r²SCAN, with Löwdin's projections of the states", "program": "our DFT code", "known_error": "In our tests on 61 crystals, our DFT code and VASP agreed within 0.05 eV on a centre and 1 point on a share nine times in ten, but another choice of orbitals often changes a share by 10 to 60% of itself, and typically moves a centre by 0.1 eV, or by 0.3 for an early metal's d and 0.7 for a metal's p."}, "notes": ["Our DFT code projects the states on free atoms' orbitals, made orthogonal by Löwdin's method, and our own script averages over energy, so counts and shares are approximate.", "A shell's centre is the mean energy of the middle 80% of its filled states, over all its element's atoms, and its marks are the means around their 10% and 90% points. Its count includes its share of the bonds, so a formally empty shell has one too.", "Energies are from the Fermi level, and states are counted down to −12 eV, or −17 for Se 4p. A shell may have gaps between its marks, so its centre is a mean and needn't be a level. Weight in a distant band can pull a mark far out, and the centre too.", "Densities of states are of both spins, and are converged to about 5%, except beside narrow peaks and in dips. Those at the Fermi level are averaged over about 0.1 eV, so beside a steep edge they take in its tail.", "The rest of the states lies in shells that aren't named, such as most elements' outer s, or in no orbital, as between the atoms. Most metals' empty p shells aren't projected on, so their neighbours' counts and shares take in part of that weight.", "These states are calculated without spin–orbit coupling, which would split Se 4p."], "values": {"filled_shells": {"Ag 4d": {"electrons_per_atom": 9.8, "centre_eV": -4.02, "lower_mark_eV": -5.2, "upper_mark_eV": -2.6}, "Cu 3d": {"electrons_per_atom": 9.7, "centre_eV": -2.58, "lower_mark_eV": -4.2, "upper_mark_eV": -1.3}, "Se 4p": {"electrons_per_atom": 4.7, "centre_eV": -3.46, "lower_mark_eV": -5.8, "upper_mark_eV": -0.5}}, "states_at_the_fermi_level_per_eV_per_atom": 0.64, "mean_states_per_eV_per_atom_in_ranges_from_the_fermi_level": {"−1.5 to 0 eV": 0.77, "−0.3 to 0 eV": 0.68, "0 to 0.3 eV": 0.48, "0 to 1.5 eV": 0.13}, "shares_at_the_fermi_level_percent": {"Se 4p": 57, "Cu 3d": 35, "Ag 4d": 4, "the rest": 4}, "states_at_the_fermi_level_per_eV_per_atom_of_its_element": {"Ag 4d": 0.36, "Cu 3d": 0.42, "Se 4p": 0.91}}, "structure": {"cell": {"a": 6.803, "c": 20.821}, "sites": [["Ag", "3a", 0, 0, 0], ["Cu", "6c", 0, 0, 0.4357], ["Cu", "18f", 0.0151, 0.2843, 0.1379], ["Se", "18f", 0.0065, 0.6805, 0.7452]], "relaxed_in": "r²SCAN", "starting_structure": "a calculated one from the Alexandria database"}, "ground_state": {"method": "r²SCAN", "program": "our DFT code", "energy_above_hull_meV_per_atom": 62, "magnetic_order": "none"}, "notes_on_the_results": {"notes": ["Within 1.5 eV of the Fermi level the density of states, per eV and atom and averaged over about 0.1 eV, is highest (1.20) at the lower end of that range. Unaveraged, it is under 0.002, as in a gap or a very light band, from about +0.63 to +1.33 eV."]}, "run_times": {"this_property": ["Our DFT code, r²SCAN single point with density of states (15 atoms, 6×6×6 k-mesh, 12×12×12 k-mesh for the density of states): 92 s on 16 vCPUs (Intel Xeon)."]}}